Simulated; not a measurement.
{"material": "amorphous SiO₂/largely crystalline HfO₂ with an oxide layer of 50% Be and 50% Ce", "family": "dipole layers between amorphous silica and largely crystalline hafnia", "design": {"dopant": "Be", "codopant": "Ce", "share": 50}, "added_cations_1e14_per_cm2": {"Be": 3.63, "Ce": 3.63}, "method": "Learned potentials made this structure. NEP89 quenched the two films, and PET-MAD relaxed them, and then, with every mass set to 25 u, melted the middle of the stack at 5000 K, held it at 3200 K for 4.5 ps, cooled it to 1400 K in 9 ps and then to 100 K, and relaxed it. r²SCAN at 500 eV (PAW, Γ point, dipole correction) then relaxed it for up to 12 steps, towards 0.12 eV/Å. Atoms tagged 0 stayed where the potentials put them, and those tagged 2 moved as one body. The undoped stacks' and crystalline oxides' values were calculated beforehand in the DFT code, with the same PAW files. A threshold shift is the vacuum step of a blank, which is the same stack with a layer of HfO₂, less this stack's.", "check_against_measurements": "This method missed its check: for six elements, differences between mean shifts were 0.32 V off, where 0.25 was allowed and predicting no change gives 0.44. That supports a large change's direction, and not its size. The other quantities are unchecked. No measured shift was compared for Be. No measured shift was compared for Ce.", "limits": "There is no silicon channel, gate metal or fixed charge, and the layer was put at the interface by hand. The potentials have no explicit long-range electrostatics. PET-MAD's energies favour large dipoles more than r²SCAN's do, so it probably exaggerates differences between layers. The slab's free faces can set its gap. The melt's height is fixed by an assumed volume for each oxide, which the added thickness mostly repeats.", "note": "This is one small glass. Its step scatters from glass to glass by 0.6 to 1.2 V, depending on the layer, so only the mean of many is a prediction. A state's shares are as the DFT code divides it among the atoms, and another division would give other shares.", "zero_of_the_shifts": "The blank only adds HfO₂ to HfO₂, which should shift nothing, yet its vacuum step lies 0.26 ± 0.05 V from that of the stack with no layer, for an unknown cause. So the zero of these shifts is unsure by about that much, and those from the blank were mostly more negative than the measured ones.", "threshold_shift_of_all_cells_V": {"mean": -0.338, "standard_error": 0.061, "cells": 125, "mean_from_the_stack_with_no_layer": -0.088}, "r2SCAN": {"vacuum_step_hafnia_less_silica_eV": -1.703, "slab_gap_eV": 1.181, "highest_filled_state_shares": {"Si": 0.01, "O": 0.94, "Hf": 0.03, "Ce": 0.02, "Be": 0.0}, "lowest_empty_state_shares": {"Si": 0.0, "O": 0.04, "Hf": 0.0, "Ce": 0.96, "Be": 0.0}, "threshold_shift_V": -0.149, "largest_force_left_eV_per_angstrom": 0.049, "dopants": {"Be": {"effective_coordination_number": 2.95, "oxygen_bond_angstrom": 1.552, "share_of_its_oxygens_on_Si": 0.7, "share_of_its_oxygens_on_Hf": 0.3}, "Ce": {"effective_coordination_number": 5.2, "oxygen_bond_angstrom": 2.277, "share_of_its_oxygens_on_Si": 0.35, "share_of_its_oxygens_on_Hf": 0.85}}, "Si_O_Si_bridges": 41, "oxygens_on_one_Si": 14, "O_O_bonds": 0}, "structure_from_the_learned_potentials": {"cell_angstrom": [10.5, 10.5, 28.0], "elements": "Si Si Si O O O O O Si O O O O O O O O O Si O Si O O O Si O O O O O Si O Si O O Si Si O Si Si Si O O O Si O O O Si O O Si O Si Si O O O O O O O O Si O O O Si Si O Si Si Hf O O Hf Hf O Hf O O O O O O Hf O Hf O Hf Hf O O Hf Hf O O O O Hf O O Hf O O O O Hf Hf Hf O Hf O O O O O Hf O O O O O Hf O Hf Hf O Hf O O O Hf O Hf O O O O O Hf O O O O O Ce O O Be O Ce O O O Ce O O Be Be Ce O O Be", "tags": "10100011001001011011010010101011010110001111011001101101000110010101100012212221222112122222121212221112112111221111212111212122111122222121112111111111111111111111", "positions_angstrom": [[6.203, 7.98, 11.021], [5.356, 6.507, 5.647], [5.384, 1.884, 8.993], [4.18, 5.397, 5.486], [1.628, 4.806, 5.414], [1.114, 8.47, 7.581], [4.68, 3.064, 9.802], [6.472, 4.948, 10.173], [8.049, 5.33, 5.858], [6.78, 2.412, 8.311], [9.817, 8.281, 12.012], [6.089, 2.103, 5.795], [2.906, 4.525, 7.71], [3.357, 1.342, 11.943], [0.042, 10.028, 5.782], [0.391, 5.056, 11.78], [7.612, 7.145, 10.758], [6.75, 5.894, 5.053], [2.856, 5.626, 8.925], [6.871, 9.154, 18.85], [1.043, 8.726, 5.989], [5.448, 8.062, 9.593], [2.514, 9.02, 5.429], [9.442, 9.755, 8.115], [0.471, 1.784, 9.297], [4.476, 9.098, 7.333], [4.302, 9.469, 11.716], [7.927, 3.803, 6.367], [1.504, 9.92, 12.324], [8.487, 1.21, 6.564], [0.334, 4.767, 10.193], [1.698, 0.978, 9.998], [0.017, 8.71, 8.739], [1.788, 7.344, 12.043], [3.513, 2.834, 5.773], [1.844, 0.886, 11.617], [9.534, 1.659, 11.813], [0.571, 7.324, 5.328], [4.574, 1.642, 6.146], [4.758, 7.742, 8.167], [8.385, 4.063, 13.285], [9.639, 1.43, 10.176], [5.432, 0.709, 10.102], [7.081, 3.725, 14.27], [0.358, 5.767, 5.767], [0.785, 3.337, 9.613], [0.868, 8.996, 10.055], [5.62, 6.753, 7.229], [9.351, 6.058, 8.293], [1.387, 5.813, 9.566], [9.312, 5.043, 9.587], [4.083, 9.208, 5.752], [3.808, 5.358, 10.185], [1.292, 5.993, 12.795], [9.804, 0.37, 6.986], [9.585, 7.454, 9.027], [4.896, 7.964, 5.028], [0.142, 5.61, 7.388], [4.504, 1.344, 7.751], [5.864, 0.729, 12.719], [5.872, 5.197, 16.066], [0.369, 1.413, 7.691], [4.37, 0.25, 5.328], [5.053, 4.412, 10.619], [9.456, 5.36, 5.032], [0.415, 6.448, 14.1], [3.315, 7.041, 8.333], [0.818, 8.59, 11.621], [4.753, 0.521, 11.578], [8.207, 6.273, 7.179], [3.06, 4.377, 6.087], [7.349, 2.369, 6.775], [9.842, 7.433, 15.535], [10.001, 5.145, 22.916], [6.504, 7.952, 22.972], [8.376, 0.035, 18.803], [1.254, 9.103, 22.54], [10.003, 10.395, 22.917], [8.252, 3.852, 22.545], [8.217, 6.326, 15.108], [1.253, 7.633, 21.15], [1.251, 5.109, 20.958], [3.002, 5.145, 22.912], [2.736, 8.78, 18.347], [7.012, 1.58, 19.319], [3.003, 1.269, 21.442], [7.784, 5.343, 12.505], [8.255, 9.102, 22.545], [6.5, 2.702, 22.972], [6.502, 1.266, 21.447], [1.252, 3.853, 22.54], [8.25, 2.381, 21.158], [1.648, 3.721, 17.609], [3.004, 6.519, 21.442], [8.118, 3.705, 19.053], [4.761, 10.358, 20.959], [7.157, 9.238, 11.58], [3.004, 7.955, 22.967], [4.758, 5.109, 20.96], [4.753, 3.853, 22.542], [8.022, 0.327, 16.918], [0.914, 0.457, 17.255], [0.16, 2.368, 17.597], [8.253, 7.632, 21.156], [1.167, 8.362, 16.2], [9.842, 9.33, 14.747], [8.252, 5.106, 20.962], [3.136, 7.898, 16.302], [8.215, 7.339, 18.747], [6.688, 9.416, 16.564], [4.755, 7.633, 21.154], [10.0, 1.267, 21.445], [10.065, 1.17, 19.299], [10.001, 6.524, 19.382], [8.238, 8.07, 16.892], [6.403, 6.573, 19.367], [8.252, 10.357, 20.962], [7.891, 4.629, 15.987], [6.502, 5.143, 22.919], [10.125, 3.81, 19.154], [8.029, 5.387, 17.951], [2.895, 6.045, 19.32], [1.251, 10.358, 20.958], [1.048, 5.337, 18.71], [10.006, 7.954, 22.968], [4.463, 9.832, 18.844], [4.756, 9.103, 22.543], [1.25, 2.382, 21.151], [1.175, 9.902, 18.899], [2.957, 0.636, 19.344], [6.278, 9.288, 14.671], [8.708, 2.999, 17.219], [6.504, 6.516, 21.446], [4.753, 2.383, 21.153], [10.002, 6.518, 21.444], [6.503, 10.393, 22.921], [3.004, 10.395, 22.911], [4.185, 7.22, 14.61], [3.001, 2.705, 22.966], [9.484, 4.141, 14.501], [4.664, 8.906, 13.638], [5.488, 7.32, 12.343], [10.003, 2.704, 22.97], [9.786, 9.05, 18.935], [0.634, 1.747, 12.322], [3.143, 9.594, 14.867], [5.524, 5.479, 13.829], [2.367, 5.021, 13.533], [4.964, 4.27, 12.243], [7.56, 5.602, 10.988], [0.169, 5.843, 16.78], [4.821, 5.43, 18.172], [3.079, 5.95, 16.728], [5.289, 0.632, 17.613], [8.674, 0.559, 12.538], [0.992, 10.383, 15.037], [0.698, 2.355, 15.59], [5.95, 3.519, 18.318], [5.925, 1.94, 18.24], [8.434, 8.256, 11.49], [1.232, 4.464, 15.342], [4.921, 8.458, 17.225], [8.871, 3.097, 12.09], [7.24, 0.08, 12.418]]}, "structure_after_r2SCAN": {"cell_angstrom": [10.5, 10.5, 28.0], "elements": "Si Si Si O O O O O Si O O O O O O O O O Si O Si O O O Si O O O O O Si O Si O O Si Si O Si Si Si O O O Si O O O Si O O Si O Si Si O O O O O O O O Si O O O Si Si O Si Si Hf O O Hf Hf O Hf O O O O O O Hf O Hf O Hf Hf O O Hf Hf O O O O Hf O O Hf O O O O Hf Hf Hf O Hf O O O O O Hf O O O O O Hf O Hf Hf O Hf O O O Hf O Hf O O O O O Hf O O O O O Ce O O Be O Ce O O O Ce O O Be Be Ce O O Be", "tags": "10100011001001011011010010101011010110001111011001101101000110010101100012212221222112122222121212221112112111221111212111212122111122222121112111111111111111111111", "positions_angstrom": [[6.285, 7.874, 10.962], [5.356, 6.507, 5.647], [5.392, 1.856, 8.994], [4.18, 5.397, 5.486], [1.628, 4.806, 5.414], [1.114, 8.47, 7.581], [4.645, 3.013, 9.803], [6.488, 4.838, 10.157], [8.049, 5.33, 5.858], [6.78, 2.412, 8.311], [9.873, 8.153, 11.97], [6.089, 2.103, 5.795], [2.906, 4.525, 7.71], [3.408, 1.245, 11.972], [0.042, 10.028, 5.782], [0.345, 4.96, 11.729], [7.671, 7.013, 10.715], [6.75, 5.894, 5.053], [2.872, 5.617, 8.92], [6.887, 8.774, 18.762], [1.043, 8.726, 5.989], [5.501, 8.025, 9.567], [2.514, 9.02, 5.429], [9.442, 9.755, 8.115], [0.518, 1.702, 9.294], [4.476, 9.098, 7.333], [4.312, 9.382, 11.677], [7.927, 3.803, 6.367], [1.551, 9.807, 12.305], [8.487, 1.21, 6.564], [0.328, 4.702, 10.142], [1.775, 0.922, 9.984], [0.017, 8.71, 8.739], [1.818, 7.217, 12.067], [3.513, 2.834, 5.773], [1.905, 0.787, 11.601], [9.591, 1.49, 11.783], [0.571, 7.324, 5.328], [4.574, 1.642, 6.146], [4.758, 7.742, 8.167], [8.438, 3.862, 13.185], [9.713, 1.236, 10.161], [5.468, 0.676, 10.101], [7.134, 3.486, 14.144], [0.358, 5.767, 5.767], [0.76, 3.264, 9.602], [0.915, 8.929, 10.042], [5.62, 6.753, 7.229], [9.351, 6.058, 8.293], [1.397, 5.759, 9.566], [9.302, 5.011, 9.561], [4.083, 9.208, 5.752], [3.839, 5.341, 10.169], [1.285, 5.829, 12.746], [9.804, 0.37, 6.986], [9.592, 7.448, 9.034], [4.896, 7.964, 5.028], [0.142, 5.61, 7.388], [4.504, 1.344, 7.751], [5.931, 0.59, 12.702], [5.922, 4.879, 16.035], [0.369, 1.413, 7.691], [4.37, 0.25, 5.328], [5.052, 4.357, 10.602], [9.456, 5.36, 5.032], [0.402, 6.207, 14.054], [3.315, 7.041, 8.333], [0.872, 8.473, 11.59], [4.804, 0.426, 11.573], [8.207, 6.273, 7.179], [3.06, 4.377, 6.087], [7.349, 2.369, 6.775], [9.834, 7.106, 15.499], [10.044, 4.712, 22.802], [6.547, 7.518, 22.857], [8.421, -0.377, 18.7], [1.297, 8.67, 22.426], [10.046, 9.962, 22.803], [8.294, 3.419, 22.431], [8.202, 5.962, 15.023], [1.296, 7.2, 21.036], [1.294, 4.675, 20.844], [3.044, 4.712, 22.797], [2.773, 8.354, 18.258], [7.05, 1.176, 19.203], [3.046, 0.836, 21.327], [7.874, 5.179, 12.439], [8.298, 8.669, 22.43], [6.542, 2.269, 22.858], [6.545, 0.833, 21.333], [1.295, 3.42, 22.426], [8.293, 1.948, 21.044], [1.677, 3.349, 17.457], [3.046, 6.086, 21.328], [8.153, 3.282, 18.958], [4.804, 9.925, 20.845], [7.235, 9.127, 11.52], [3.046, 7.522, 22.853], [4.801, 4.676, 20.846], [4.796, 3.419, 22.428], [8.072, -0.078, 16.817], [0.997, 0.096, 17.163], [0.204, 1.978, 17.486], [8.296, 7.199, 21.042], [1.156, 8.029, 16.148], [9.809, 8.97, 14.703], [8.295, 4.672, 20.847], [3.142, 7.558, 16.2], [8.239, 6.936, 18.662], [6.689, 9.06, 16.478], [4.798, 7.2, 21.039], [10.043, 0.833, 21.33], [10.104, 0.761, 19.183], [10.04, 6.113, 19.271], [8.208, 7.666, 16.816], [6.414, 6.175, 19.253], [8.295, 9.923, 20.848], [7.942, 4.255, 15.924], [6.545, 4.71, 22.805], [10.168, 3.391, 19.047], [8.064, 4.979, 17.882], [2.942, 5.604, 19.193], [1.294, 9.925, 20.844], [1.07, 4.923, 18.603], [10.049, 7.521, 22.854], [4.507, 9.409, 18.75], [4.799, 8.67, 22.428], [1.293, 1.948, 21.036], [1.214, 9.487, 18.782], [3.007, 0.215, 19.23], [6.262, 9.006, 14.582], [8.762, 2.608, 17.102], [6.547, 6.083, 21.331], [4.796, 1.95, 21.038], [10.045, 6.084, 21.329], [6.546, 9.96, 22.806], [3.047, 9.962, 22.796], [4.213, 6.95, 14.49], [3.044, 2.272, 22.852], [9.546, 3.835, 14.404], [4.637, 8.689, 13.55], [5.555, 7.202, 12.263], [10.046, 2.271, 22.855], [9.825, 8.638, 18.799], [0.681, 1.634, 12.296], [3.126, 9.293, 14.828], [5.727, 5.379, 13.773], [2.324, 4.789, 13.438], [4.981, 4.22, 12.231], [7.631, 5.462, 10.913], [0.156, 5.443, 16.676], [4.858, 5.049, 18.013], [3.101, 5.604, 16.58], [5.341, 0.203, 17.5], [8.748, 0.414, 12.566], [0.966, 10.066, 14.963], [0.699, 1.956, 15.47], [6.012, 3.097, 18.147], [5.982, 1.523, 18.109], [8.501, 8.133, 11.428], [1.237, 4.112, 15.206], [4.945, 8.038, 17.127], [8.892, 2.928, 11.96], [7.306, -0.057, 12.404]]}, "run_times": ["melt and quench of 2 cells with the learned potential PET-MAD, 64 runs (164 atoms): 2,115 to 5,025 s each on 4 vCPUs (AMD EPYC, Intel Xeon).", "r²SCAN relaxation, 128 runs (164 atoms): 393 to 2,494 s each on 16 vCPUs (AMD EPYC, Intel Xeon).", "HSE06 single point, 4 runs (164 atoms): 397 to 763 s each on 16 vCPUs (AMD EPYC)."]}